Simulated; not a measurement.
{"formula": "YScGeO5", "space_group": "C2/c", "property": "refractive index and optical absorption", "method": {"name": "r²SCAN by independent particles, moved to HSE06's gap, without excitons, local fields, phonons or spin–orbit coupling", "program": "dft", "known_error": "In our tests on 54 crystals with direct gaps over 1.2 eV, it missed the refractive index measured below the gap by 3% on average, while Abbe numbers were about a quarter too high, and absorption near the edge was often only half the measured."}, "notes": ["The remaining notes are on the crystal's structure and ground state.", "The gap in r²SCAN is typically 20 to 30% too narrow, by our tests."], "values": {"refractive_index_at_long_wavelengths": 1.89, "electronic_permittivity": 3.56, "refractive_index_at_589_nm": 1.92, "refractive_index_at_589_nm_by_polarisation": {"nearly perpendicular to the bc plane": 1.87, "at 6° from c": 1.92, "along b": 1.96}, "birefringence_at_long_wavelengths": 0.087, "birefringence_at_589_nm": 0.092, "abbe_number": 44, "onset_of_direct_absorption_at_1_per_μm_eV": 5.56, "onset_above_band_gap_eV": 0.21, "onset_of_direct_absorption_at_10_per_μm_eV": 6.46, "direct_absorption_at_589_nm_per_μm": 0, "efficiency_of_an_ideal_solar_cell_0.5_μm_thick_by_direct_absorption_percent": 0.0}, "structure": {"cell": {"a": 6.731, "b": 9.06, "c": 7.179, "beta": 112.46}, "sites": [["Y", "4e", 0, 0.3275, 0.25], ["Sc", "4a", 0, 0, 0], ["Ge", "4e", 0, 0.6734, 0.25], ["O", "4e", 0, 0.0949, 0.25], ["O", "8f", 0.1213, 0.2156, 0.6225], ["O", "8f", 0.1705, 0.4493, 0.9287]], "relaxed_in": "r²SCAN", "starting_structure": "a calculated one from the Alexandria database"}, "ground_state": {"method": "r²SCAN", "program": "dft", "energy_above_hull_meV_per_atom": 69, "magnetic_order": "none"}, "notes_on_the_results": {"notes": ["Every transition is moved up by 1.04 eV, which makes the least direct gap 5.35 eV, as in HSE06. That is also its band gap.", "The transition across r²SCAN's least direct gap, at Γ, is allowed: its Kane energy 2|p|²/m is 1.11 eV, as a mean over polarisations.", "Some polarisation reaches 1 per μm at 5.38 eV, and at 5.87 eV all of them do, a spread of 0.49 eV. The first polarisation lies at 42° from c and the last along b, 90° apart.", "Up to 12 eV, the mean ε₂, smoothed by 0.1 eV, has peaks of 5.6 at 7.9 eV and 4.6 at 10.4 eV.", "The onsets share the error of HSE06's gap. In our tests on crystals other than halides to which it gave 4 to 6 eV, HSE06 missed 14 measured band gaps by 0.4 eV on average, nearly always too narrow, and 28 edges of absorption by as much, either way."]}, "run_times": {"this_property": ["HSE06 single point with band energies (16 atoms, 30 k-points, bands at 5 k-points): 20 s on 16 vCPUs (AMD EPYC).", "r²SCAN single point with independent-particle optics, 2 runs (16 atoms, 84 k-points): 21 s (1 k-point for the optics, 47 empty bands) and 5.5 min (66 empty bands, k·p interpolation between the k-points) on 4 vCPUs (AMD EPYC).", "Together these used 29 vCPU-minutes."]}}